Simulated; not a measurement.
{"formula": "CoP2", "space_group": "P2_1/c", "property": "point defect", "of": {"defect": "P vacancy", "site": ["P", "4e", 0.3424, 0.6262, 0.1327]}, "method": {"name": "HSE06 supercell at one k-point, with the atoms held where r²SCAN left them after a search in PBEsol, and corrected for its size", "program": "VASP 6.6.1, with our DFT code for the band gap and the permittivities, and pydefect 0.10.1 for the correction"}, "notes": ["Each charge's spin was chosen at a k-point that splits degenerate levels, and in PBEsol unless another came close there, so a higher one may be the true one.", "HSE06 may make the gap of a non-magnetic compound of Co far too wide, as it does pyrite's by over 1 eV, so levels may lie nearer one edge or both than is given."], "caution": "Some of these results are doubtful; see the notes after them.", "structure": {"cell": {"a": 5.519, "b": 5.523, "c": 5.586, "beta": 114.34}, "sites": [["Co", "4e", 0.2279, 0.0019, 0.2123], ["P", "4e", 0.1607, 0.1279, 0.8187], ["P", "4e", 0.3424, 0.6262, 0.1327]], "relaxed_in": "r²SCAN", "starting_structure": "a measured one from the Crystallography Open Database"}, "values": {"host_band_gap_eV": 0.77}, "ground_state": {"method": "r²SCAN", "program": "our DFT code", "energy_above_hull_meV_per_atom": 0, "magnetic_order": "none"}, "notes_on_the_results": {"notes": ["Charges from +3 to −3 were calculated, in a supercell of 72 atoms whose images lie 10.2 Å apart. There, at one mean-value k-point, away from Γ, VASP relaxed 24 defect structures with PBEsol, and then, with r²SCAN, the best at each charge that the defect held. A relaxation stops, often at its first step in the second functional, once it is predicted to gain under 4 meV more in the first or 8 meV in the second, and that gain is counted. One that runs out of steps may have up to 50 meV left. The size correction (after Kumagai and Oba) uses a static permittivity of 27 to 34 by axis. Of two sites it is on the one that is lowest at a charge of +1, by 0.09 eV in PBEsol. Its other charges were started only there, and on another site its levels may differ.", "VASP then ran HSE06 on five of the defect's structures and on the perfect cell, with the atoms held. Those are the states that were stable in r²SCAN or might become so, and the hybrid hasn't tested any other charge. The valence-band top is the perfect cell's highest level, moved by r²SCAN's step from its k-point to the true top, and the gap of 0.8 eV is HSE06's by our DFT code.", "At a charge of +1 it was run only without spin, between two states that have spin. So a lower state there may have been missed, and the level that skips it isn't settled.", "A carrier is widely spread in the hybrid. In so small a cell its exchange with itself and the size correction then make its level too deep, so that isn't settled.", "As the Fermi level rises through the gap, the defect's charge seems to go from +2 to 0, then −1. (+2/0) isn't settled, and came out 0.17 eV above the valence-band top and 0.59 eV below the conduction-band bottom. It takes more than one electron at once, but there the charge +1 lies 0.06 eV higher, so near that a negative U isn't shown. (0/−1) isn't settled, and came out 0.52 eV above the valence-band top and 0.24 eV below the conduction-band bottom.", "Counting from the valence-band top, the study from r²SCAN's energies, in the same gap, has (+1/0) at 0.50 eV; (0/−1) at 0.55 eV.", "At a charge of 0, with one unpaired electron and 56% of the atoms' spin on two Co, its nearest P (at first 2.22 Å away) moves about 0.2 Å outwards, and its 3 nearest Co (at first 2.27 Å away) move about 0.05 Å outwards. At a charge of +2, with one unpaired electron and 58% of the atoms' spin on two Co, its nearest P (at first 2.22 Å away) moves about 0.3 Å outwards, and its 3 nearest Co (at first 2.27 Å away) move about 0.05 Å outwards. At a charge of −1, with two unpaired electrons and 61% of the atoms' spin on two Co, its nearest P (at first 2.22 Å away) moves about 0.1 Å inwards, and its 3 nearest Co (at first 2.27 Å away) move about 0.05 Å outwards.", "At a charge of +2 a carrier has a wide orbital, which in so small a cell gains up to 0.14 eV too much by exchange with itself, so it may be bound that much less.", "This method has missed carriers that trap themselves on low-spin Co in its oxides, so it may miss one on Co here, and a level near a band edge may in truth be deeper. That near the valence-band top, and at so high a charge, (+2/0) may not lie in the gap at all, given the error of the correction for the cell's size.", "In r²SCAN another spin lay about as low at a charge of −1. The hybrid wasn't run with that spin, so such a charge may be more stable than it seems here.", "The remaining notes are on the crystal's structure and ground state.", "Learned potentials relaxed some other structures of this formula and put them higher, and DFT didn't calculate them, so one may still be lower.", "At its size, the gap in r²SCAN is typically 20 to 40% too narrow, by our tests, and can be under half the real one."], "on_the_method": {"known_error": "This sort of defect wasn't checked systematically, but donors' levels deeper than 0.1 eV were 0.3 eV from measured ones on average, and anion vacancies' 0.5 eV."}}, "run_times": {"this_property": ["Our DFT code, r²SCAN single point (12 atoms, 60 k-points): 7 s on 4 vCPUs (AMD EPYC).", "Our DFT code, HSE06 single point with band energies (12 atoms, 90 k-points, bands at 9 k-points): 2.9 min on 16 vCPUs (AMD EPYC).", "Our DFT code, r²SCAN single point with band energies (12 atoms, 144 k-points, bands at 4 k-points): 14 s on 4 vCPUs (AMD EPYC).", "Our DFT code, r²SCAN DFPT Γ-point phonons, permittivity and Born charges with their ground state (12 atoms, 252 k-points, further k-points of its own for the field's response): 74 s on 16 vCPUs (AMD EPYC).", "pydefect, finite-size charge corrections, 30 runs: 2 to 3 s each on 4 vCPUs (AMD EPYC), summing to 76 s.", "Its runs, timed or not, include those on the perfect crystal, and the semilocal search for the defect's structures."]}}